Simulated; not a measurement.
{"formula": "Sr2NdTaO6", "space_group": "P2_1/c", "property": "point defect", "of": {"defect": "Ti on Ta's site"}, "method": {"name": "r²SCAN supercell at one k-point, searched from several starting structures in PBEsol, corrected for its size, and set against HSE06's band edges", "program": "VASP 6.6.1, with our DFT code for the band edges and the permittivity, and pydefect 0.10.1 for the correction", "known_error": "Twenty-four acceptors' levels were 0.26 eV from measured ones on average, and mostly too deep, and localised holes were up to 0.8 eV too deep; formation energies were 0.5 eV off for Schottky and Frenkel pairs, nearly all in halides, and a like calculation of neutral oxygen vacancies was 0.8 eV off."}, "notes": ["Charges from +3 to −2 were calculated, in a supercell of 80 atoms whose images lie 11.7 Å apart. There, at one mean-value k-point, away from Γ, VASP relaxed 17 defect structures with PBEsol, and then, with r²SCAN, the best at each charge that the defect held. A relaxation stops, often at its first step in the second functional, once it is predicted to gain under 4 meV more in the first or 8 meV in the second, and that gain is counted. One that runs out of steps may have up to 50 meV left. The size correction (after Kumagai and Oba) uses a static permittivity of 27 to 36 by axis.", "The remaining notes are on the crystal's structure and ground state.", "Nd is calculated as trivalent, with its 4f electrons held in the core, so their moment and levels are left out. Its PAW file is pslibrary's, regenerated with an added f projector that was set by agreement with VASP.", "The gap in r²SCAN is usually too narrow, but the 4f levels that are left out, above all Pr's and Tb's, can really lie inside a wide gap, and make the real one narrower still.", "The ground state's values with spin–orbit coupling are our DFT code's without it, plus the changes that VASP finds in r²SCAN, since our DFT code can't add it with our PAW files that hold 4f electrons in the core."], "caution": "Some of these results are doubtful; see the notes after them.", "values": {"host_band_gap_eV": 5.27, "stable_charges": [1, 0, -1, -2], "further_charges_may_be_stable": true, "transition_levels": [{"charges": "+1/0", "above_valence_band_eV": 1.16, "below_conduction_band_eV": 4.11}, {"charges": "0/-1", "above_valence_band_eV": 1.19, "below_conduction_band_eV": 4.08, "kind": "hole localised at the defect"}, {"charges": "-1/-2", "above_valence_band_eV": 5.08, "below_conduction_band_eV": 0.19}], "formation_energy_with_fermi_level_at_valence_band_top_eV": {"+1": 0.81, "0": 1.96, "-1": 3.15, "-2": 8.23}, "formation_energy_with_fermi_level_in_mid_gap_eV": 0.52, "growth_for_these_energies": {"favours_the_defect": "most", "chemical_potentials_from_elements_at_0_K_eV": {"Ti": -9.32, "Ta": -9.99}, "in_equilibrium_with": ["O₂ gas at 1000 K and 1 bar", "solid Nd₂O₃ from the Materials Project", "solid Sr₂TiO₄ from the Materials Project"]}, "unpaired_electrons": {"+1": 0, "0": 1, "-1": 0, "-2": 1}, "capture_of_a_carrier": {"charge_before": 0, "captures": "electron", "zero_phonon_line_eV": 4.08, "relaxation_energy_eV": 1.03, "mean_phonon_energy_meV": 53, "huang_rhys_factor": 19.4, "classical_barrier_to_nonradiative_capture_eV": 2.26, "emission_peak_if_radiative_eV": 3.05, "emission_width_at_300_K_eV": 0.63}}, "structure": {"cell": {"a": 5.871, "b": 6.015, "c": 10.203, "beta": 124.82}, "sites": [["Sr", "4e", 0.2604, 0.0443, 0.7487], ["Nd", "2a", 0, 0, 0], ["Ta", "2d", 0.5, 0, 0.5], ["O", "4e", 0.1772, 0.0352, 0.2722], ["O", "4e", 0.2735, 0.6863, 0.0469], ["O", "4e", 0.3732, 0.2729, 0.555]], "relaxed_in": "r²SCAN", "starting_structure": "a measured one from the Crystallography Open Database"}, "ground_state": {"method": "r²SCAN", "program": "our DFT code", "energy_above_hull_meV_per_atom": 0, "magnetic_order_without_4f_moments": "none"}, "notes_on_the_results": {"notes": ["Aligned by the mean electrostatic potential, HSE06's valence-band top lies 0.75 eV below r²SCAN's, and its conduction-band bottom 0.28 eV above r²SCAN's, whose gap is 4.25 eV with the supercell's settings. These values leave out spin–orbit coupling, which narrows the ground state's gap by 0.06 eV. The 4f electrons of Nd are held in the core, so any band edge, level or trapping that they would bring is left out. Unless it is said below, a deep level stays put while those edges move, so its depth changes by that edge's shift.", "At the level (0/−1) the hole is localised on a single O (one with 1 Nd, 3 Sr and 1 Ti neighbours). Its energy is taken from the orbital that it empties, in the distorted cell with that orbital filled, since r²SCAN would spread it out, and moves with the valence-band top from r²SCAN to HSE06. It isn't clear whether one of its orbitals shifts with a band edge from r²SCAN to HSE06, which leaves its level (+2/+1) unsettled.", "At a charge of −1, it has 6 O at 1.99 to 2.04 Å, where Ta had 6 O at 2.00 Å. At a charge of −2, with one unpaired electron and 73% of the atoms' spin on one Ti, it has 6 O at 2.04 to 2.07 Å, where Ta had 6 O at 2.00 Å. At a charge of +1, it has 6 O at 1.85 to 2.16 Å, where Ta had 6 O at 2.00 Å, and one O atom has moved 0.9 Å off its site, and two O have formed a bond of 1.51 Å. At a charge of +2, with one unpaired electron, it has 6 O at 1.84 to 2.16 Å, where Ta had 6 O at 2.00 Å, and one O atom has moved 1.0 Å off its site, and two O have formed a bond of 1.49 Å. At a charge of 0 the defect has the localised hole. 64% of its orbital is on one O, with 23% in all on two more O nearby. The first O's bond to Ti, of 2.04 Å, lengthens by 0.08 Å, its bond to Nd, of 2.31 Å, lengthens by 0.15 Å, and its 3 bonds to Sr, of 2.52 to 2.87 Å, change by between −0.01 and +0.15 Å.", "At a charge of 0 the defect can capture an electron from the conduction-band bottom, which frees 4.08 eV. The atoms then move, by 2.6 amu^½ Å in mass-weighted distance, and give 1.03 eV to phonons, so the emission peaks at 3.05 eV. Of that relaxation, 0.37 eV is the correction for the cell's size, mostly for the ions' polarisation beyond it. The motion and its forces are only those within the cell. By the forces that set off that motion, the phonons' mean energy is 53 meV, and so the Huang–Rhys factor is 19. That makes the band 0.55 eV wide at half its height in the cold, and 0.63 eV at 300 K. The two states' parabolas cross 2.3 eV up, which is the classical barrier to capture without light. Any error in HSE06's gap passes into these energies. Stiff modes rule the phonons' mean energy, so the Huang–Rhys factor is a lower bound. In our tests in GaN, this method's emission peaks were 0.15 to 0.9 eV too low.", "Where Ti has a partly filled d or f shell, its levels are less sure, since r²SCAN misplaces such a shell. That near the conduction-band bottom, and at so high a charge, (−1/−2) may not lie in the gap at all, given the error of the correction for the cell's size.", "At a charge of +2, but for the move of the valence-band top to HSE06's, holes are bound hardly more deeply than in the perfect crystal, if at all, and may lie on the host. So that charge isn't counted. By this method a hole also traps itself in the perfect crystal, by 0.74 eV, so no more than the rest of its depth binds it to the defect. Whether a charge more positive than +1 is stable isn't known, since that turns on an energy that this method can't give.", "These numbers aren't settled, and are only for information. With the Fermi level at the valence-band top, the formation energy came out at 1.22 eV at a charge of +3 and 0.16 eV at +2. Counted from the valence-band top, the runs put the level (+2/+1) at 0.64 eV.", "O₂ is taken as no richer than at 1000 K and 1 bar, and all else is at 0 K. With the Fermi level less than 2.12 eV below the conduction-band bottom its energy is below zero, so it would form until it had pushed the Fermi level back.", "The level (−1/−2) lies inside r²SCAN's own conduction band, and would leave the gap if it moved with that edge to HSE06's. The charge 0 is stable by only 0.01 eV, which is within this method's error, so it may not be stable at all. This Ti has no valence electron left to give once the defect's charge is −1, so at +1 the further holes are on the host's atoms. Only the nearest neighbours are listed, so longer bonds may be left out. In such a compound of Ta, HSE06's gap may be too wide as well as too narrow, and the levels' depths err with it. The edges' error also passes into the formation energies of charged states, and of those with a shallow or localised carrier."]}, "run_times": {"this_property": ["Our DFT code, r²SCAN single point (20 atoms, 36 k-points): 9 s on 4 vCPUs (Intel Xeon 6975P-C).", "Our DFT code, HSE06 single point with band energies (20 atoms, 24 k-points, bands at 4 k-points): 97 s on 16 vCPUs (AMD EPYC).", "Our DFT code, r²SCAN single point with band energies (20 atoms, 64 k-points, bands at 4 k-points): 29 s on 4 vCPUs (AMD EPYC).", "Our DFT code, r²SCAN DFPT Γ-point phonons, permittivity and Born charges with their ground state (20 atoms, 36 k-points, 144-point k-mesh for the field's response in a reduced basis): 9.6 min on 16 vCPUs (AMD EPYC).", "pydefect, finite-size charge corrections, 27 runs: 2 to 3 s each on 4 vCPUs (AMD EPYC), summing to 57 s.", "Its runs, timed or not, include those on the perfect crystal, and any on an element, but not those behind its hull of competing phases."]}}